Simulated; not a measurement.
{"formula": "CsTl(SO4)2", "space_group": "P-3", "property": "spin–orbit splittings at the band edges", "method": {"name": "r²SCAN with spin–orbit coupling", "program": "dft", "known_error": "In our tests on 11 semiconductors with no atom heavier than tellurium, r²SCAN's split-off energies were typically 5% under the measured ones (in Carrier and Wei, arXiv:cond-mat/0403409), while its gaps are usually too narrow, and its spin splittings have had only one test against measurement (Sakano et al., arXiv:1205.3005)."}, "notes": ["The bands, and so the gap, were made self-consistent with spin–orbit coupling, with no atom moved.", "The crystal has an inversion, which with time reversal keeps every level twofold, so no band's spins are split.", "The remaining notes are on the crystal's structure and ground state.", "The gap in r²SCAN is typically 20 to 30% too narrow, by our tests."], "structure": {"cell": {"a": 5.01, "c": 9.06}, "sites": [["Cs", "1a", 0, 0, 0], ["Tl", "1b", 0, 0, 0.5], ["S", "2d", "1/3", "2/3", 0.2943], ["O", "2d", "1/3", "2/3", 0.1339], ["O", "6g", 0.0583, 0.3806, 0.3497]], "relaxed_in": "r²SCAN", "starting_structure": "a calculated one, made by putting other elements into a structure from the Materials Project or the Crystallography Open Database and relaxing it with the learned potential PET-OMat"}, "values": {"r²SCAN_gap_without_the_coupling_eV": 3.15, "r²SCAN_gap_with_the_coupling_eV": 3.16, "valence_top_at": "A", "conduction_bottom_at": "Γ", "valence_spin_splitting_meV": 0, "valence_spin_splitting_coefficient_α_eV_Å": 0, "conduction_spin_splitting_meV": 0, "conduction_spin_splitting_coefficient_α_eV_Å": 0}, "ground_state": {"method": "r²SCAN", "program": "dft", "energy_above_hull_meV_per_atom": 0, "magnetic_order": "none"}, "notes_on_the_results": {"notes": ["Without the coupling, neither edge is a threefold level that lies clear of the other bands, so no split-off energy is given."]}, "run_times": {"this_property": ["r²SCAN+SOC single point with band energies (12 atoms, 75 k-points, with a search for the band edges over many further k-points): 7 s on 16 vCPUs (AMD EPYC)."]}}